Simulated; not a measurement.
{"formula": "SrCa2Pt7B2", "space_group": "R-3m", "property": "optical response and colour of a metal", "method": {"name": "r²SCAN", "program": "dft", "known_error": "In our tests on 21 metals, its reflectance near 633 nm missed the measured one by 4 percentage points in the median, but by 19 to 28 in copper, TiN and AuAl₂, and in an earlier test by 38 in VN."}, "notes": ["The spectrum is that of independent particles, without local fields or spin–orbit coupling. The free electrons' damping isn't calculated, but taken as 0.1 eV. The transitions between bands are smeared by 0.1 eV, and their lifetimes, which would smooth peaks and dips, are left out.", "A reflectance is a flat surface's at normal incidence, and the colour is that of its mirror reflection in daylight. They and ε are means over polarisations. The film is free-standing and has that mean ε, and the sunlight is AM1.5G. The sphere is far smaller than the wavelength, and a value for a range is a mean over photon energy.", "The lowest plasmon is taken as the first energy at which ε₁ rises through zero with an ε₂ under 2, or under 5 if that zero is sharp. The strongest peak of energy loss can lie far higher. Over 8 eV ε₁ often grazes zero, so the plasmon can be many eV wide, and another zero could have counted. Its energy hasn't been tested against measurement."], "structure": {"cell": {"a": 5.539, "c": 22.75}, "sites": [["Sr", "3a", 0, 0, 0], ["Ca", "6c", 0, 0, 0.1455], ["Pt", "3b", 0, 0, 0.5], ["Pt", "18h", 0.1655, 0.8345, 0.3996], ["B", "6c", 0, 0, 0.3312]], "relaxed_in": "r²SCAN", "starting_structure": "a calculated one from the Open Quantum Materials Database"}, "values": {"unscreened_plasma_energy_of_free_electrons_eV": 3.08, "least_unscreened_plasma_energy_over_polarisations_eV": 2.62, "polarisation_of_plasmon_and_onset": "along c", "lowest_plasmon_eV": 12.61, "interband_onset_eV": null, "reflectance_percent": {"450 nm": 51, "550 nm": 59, "633 nm": 63, "650 nm": 64}, "permittivity_at_633_nm": {"ε1": -8.4, "ε2": 18}, "interband_ε2": {"0.5 eV": 51, "0.75 eV": 45, "1 eV": 48, "1.25 eV": 45, "1.5 eV": 34, "2 eV": 17, "3 eV": 9.6, "5 eV": 5.9}, "plasmonic_quality_−ε1/ε2_at_633_nm": 0.46, "colour_CIELAB": {"L*": 81, "a*": 1, "b*": 8, "C*": 8}, "sunlight_absorbed_by_an_opaque_piece_percent": 39, "daylight_through_a_10_nm_film_percent": 29, "width_of_hyperbolic_range_eV": 0.0, "absorption_of_a_small_sphere_in_water_um2_per_um3": {"400 to 700 nm": 20, "700 to 1350 nm": 3.7}, "mean_interband_ε2_from_800_to_2500_nm": 45}, "ground_state": {"method": "r²SCAN", "program": "dft", "energy_above_hull_meV_per_atom": 17, "magnetic_order": "none"}, "notes_on_the_results": {"notes": ["The free electrons' plasma energy is 3.08 eV (2.6 across c and 3.8 along c). The plasmon is given for light polarised along c, where the crystal conducts best. That polarisation's ε₁ first rises through zero at 0.73 eV, but with an ε₂ of 58 that is too damped to count as a plasmon. The lowest zero that is sharp, or has little loss, is the plasmon at 12.61 eV.", "For light polarised along c, the ε₂ of the transitions between bands is already over 1 at 0.3 eV, the lowest energy that is looked at, so no onset is given. A clear window, in which it stays under 1 just above the plasmon, is looked for only where the plasmon lies under 5 eV.", "At 633 nm, by axis, ε is −4.7 + 19i across c and −16 + 17i along c. Depending on the polarisation, it reflects 58% across c and 73% along c, a contrast of 15 points.", "The absorption of a small sphere of it in water has no strong, clear peak between 0.5 and 5 eV, but rises to 65 μm² per μm³ by 5 eV. The sphere's plasmon needs ε₁ near −3.5 and a small ε₂.", "From 4.15 eV to 4.95 eV, ε₁ is negative for one polarisation and positive for another, and that is the widest of several such stretches. But to count as hyperbolic it has to be larger in size than ε₂ in both, and no such range is 0.05 eV wide. Within that stretch it comes nearest at 4.64 eV, where ε is 1.1 + 6.6i across c and −1.2 + 5.0i along c."]}, "run_times": {"this_property": ["r²SCAN single point with independent-particle optics (12 atoms, 320 k-points, 192 bands, k·p interpolation between the k-points): 2.3 min on 4 vCPUs (AMD EPYC)."]}}